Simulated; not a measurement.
{"formula": "Y2Mg2Fe", "space_group": "I4/mmm", "property": "magnetic ground state among collinear orders", "method": {"name": "r²SCAN", "program": "dft", "known_error": "On metals of V to Ni other than oxides and halides in our tests, it told rightly whether a magnet has a net moment or is an antiferromagnet in 82 of 96, made strong magnets' net moments 14% too large on average, and gave moments to 13 of 22 that have no magnetic order. Its competing phases and elements may have used any of our builds. Put on one zero, their energies agreed within 0.13 meV per atom in nine of ten, but about one magnetic run in fifty ended in another state."}, "notes": ["The moments are spins alone, and a site's is that within a sphere whose radius is about 0.4 of its atom's shortest bond.", "r²SCAN puts the magnetic metals Cr, Fe and Co too low in energy beside many of their compounds, so one that has been made can seem unstable, most of all where that element is among its competing phases.", "Plain r²SCAN's moments in the antiferromagnetic metals that we tested were about right where the measured ones are large, but 1 to 2 μB too high where those are about 2 μB or less. Plain r²SCAN also gives moments, small or large, to many metals that have no magnetic order."], "caution": "Some of these results are doubtful; see the notes after them.", "structure": {"cell": {"a": 3.452, "c": 20.279}, "sites": [["Y", "4e", 0, 0, 0.4148], ["Mg", "4e", 0, 0, 0.2034], ["Fe", "2a", 0, 0, 0]], "relaxed_in": "r²SCAN", "starting_structure": "a guess, made by putting other elements into a known structure and scaling its cell"}, "values": {"magnetic_order": "antiferromagnetic", "kind_of_order_is_decided_in_this_method": true, "net_moment_μB_per_formula_unit": 0.0, "site_moments_μB": {"Y": [0.2, -0.2], "Fe": [2.66, -2.66]}, "list_of_orders": [{"order": "the ground state's order (spins opposed in none of the Fe–Fe pairs at 3.46 Å and all at 10.41 Å)", "energy_meV_per_magnetic_atom": -8.7}, {"order": "spins opposed in none of the Fe–Fe pairs at 3.46 Å and half at 10.41 Å", "energy_meV_per_magnetic_atom": -1.4}, {"order": "parallel spins", "energy_meV_per_magnetic_atom": 0}, {"order": "spins opposed in half of the Fe–Fe pairs at 3.46 Å and half at 10.41 Å", "energy_meV_per_magnetic_atom": 114}, {"order": "spins opposed in all of the Fe–Fe pairs at 3.46 Å and half at 10.41 Å", "energy_meV_per_magnetic_atom": 215}]}, "ground_state": {"method": "r²SCAN", "program": "dft", "energy_above_hull_meV_per_atom": 112}, "notes_on_the_results": {"notes": ["By their coarse meshes of k-points, the list's energies can be several meV off.", "Spins are parallel out to 10.36 Å, and opposed in all of the Fe–Fe pairs at 10.43 Å and in none at 10.92 Å. The spins form alternating (001) layers, 10.1 Å apart.", "This is the lowest state found from seven collinear starts. The list's distances and energies, per Fe, are from rougher runs with fewer k-points, on the structure relaxed from parallel spins. With the two compared states relaxed and with the full k-points, this state lies 6.6 meV per Fe below parallel spins. The list leaves out further states, from +161 up."]}}